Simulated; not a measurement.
{"formula": "Sr10Cu5W4MoO30", "space_group": "I4/m", "property": "magnetic ground state among collinear orders", "method": {"name": "r²SCAN", "program": "dft", "known_error": "On insulators without a U in our tests, it told rightly whether a magnet has a net moment or is an antiferromagnet in 124 of 135, missed measured ordered moments by 0.4 μB on average, and gave an order to 9 of 22 that really have none. Its competing phases and elements may have used any of our builds. Put on one zero, their energies agreed within 0.13 meV per atom in nine of ten, but about one magnetic run in fifty ended in another state."}, "notes": ["The moments are spins alone, and a site's is that within a sphere whose radius is about 0.4 of its atom's shortest bond.", "A label such as Cu1 counts that element's sites, in the structure's order.", "The values with spin–orbit coupling rest on a further run, with no atom moved and the spins started along c. All the others leave it out."], "caution": "Some of these results are doubtful; see the notes after them.", "values": {"magnetic_order": "antiferromagnetic", "kind_of_order_is_decided_in_this_method": true, "net_moment_μB_per_formula_unit": 0.0, "site_moments_μB": {"Cu1": [0.66, -0.66], "Cu2": [0.68, -0.68], "Cu3": [0.68, -0.68], "O6": [0.05, -0.05], "O7": [0.05, -0.05], "O8": [0.05, -0.05]}, "with_spin_orbit": {"sizes_of_spin_moments_μB": {"Cu": 0.68}}, "without_it_on_the_same_k_points": {"sizes_of_spin_moments_μB": {"Cu": 0.68}}, "list_of_orders": [{"order": "the ground state's order (spins opposed in half of the Cu1–Cu1 pairs at 5.39 Å, half of the Cu1–Cu3 pairs at 5.71 Å, half of the Cu2–Cu2 pairs at 5.73 Å and half of the Cu2–Cu3 pairs at 5.73 Å)", "energy_meV_per_magnetic_atom": -28}, {"order": "spins opposed in all of the Cu1–Cu1 pairs at 5.39 Å, half of the Cu1–Cu3 pairs at 5.71 Å, half of the Cu2–Cu2 pairs at 5.73 Å and half of the Cu2–Cu3 pairs at 5.73 Å", "energy_meV_per_magnetic_atom": -9.1}, {"order": "parallel spins", "energy_meV_per_magnetic_atom": 0}]}, "structure": {"cell": {"a": 5.39, "c": 42.674}, "sites": [["Sr", "4d", 0, 0.5, 0.25], ["Sr", "8g", 0, 0.5, 0.0497], ["Sr", "8g", 0, 0.5, 0.1499], ["Cu", "2a", 0, 0, 0], ["Cu", "4e", 0, 0, 0.1999], ["Cu", "4e", 0, 0, 0.4003], ["W", "4e", 0, 0, 0.0998], ["W", "4e", 0, 0, 0.3001], ["Mo", "2b", 0, 0, 0.5], ["O", "4e", 0, 0, 0.0548], ["O", "4e", 0, 0, 0.1448], ["O", "4e", 0, 0, 0.2551], ["O", "4e", 0, 0, 0.3451], ["O", "4e", 0, 0, 0.4551], ["O", "8h", 0.2072, 0.2987, 0], ["O", "16i", 0.1998, 0.706, 0.0998], ["O", "16i", 0.1999, 0.7061, 0.3001]], "relaxed_in": "r²SCAN", "starting_structure": "a calculated one from the Materials Project"}, "ground_state": {"method": "r²SCAN", "program": "dft", "energy_above_hull_meV_per_atom": 28}, "notes_on_the_results": {"notes": ["By their coarse meshes of k-points, the list's energies can be several meV off.", "Spins are opposed in half of the Cu1–Cu1 pairs at 5.39 Å and in half of the Cu2–Cu2 pairs at 5.39 Å.", "This is the lowest state found from 16 collinear starts. The list's distances and energies, per Cu, are from rougher runs with fewer k-points, on the structure relaxed from parallel spins. With the full k-points, and relaxed only where that promised a gain, this state lies 28 meV per Cu below parallel spins. Relaxing this order promised next to no gain, so its structure is the one to which the parallel start relaxed. The list leaves out further states, from 0.0 up.", "Without a U, the gap in r²SCAN of a compound with moments on an open d shell can be several times too narrow."]}}